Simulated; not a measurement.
{"formula": "IrGa3", "space_group": "P4_2/mnm", "property": "phonon spectrum", "method": {"name": "harmonic phonons by finite displacements in r²SCAN", "program": "Our DFT code for the forces and phonopy 4.13 for the interpolation, with our own scripts for the force constants and sums", "known_error": "In our tests of r²SCAN, 11 of 136 crystals with a measured structure had an imaginary mode, and in 7 crystals whose lowest mode was at 20i to 73i cm⁻¹, VASP's lay within 9 cm⁻¹ of it."}, "notes": ["The force constants are from frozen waves at 6 distinct wavevectors, on a superlattice that is at least 13 Å across. The softest waves were calculated again with more k-points.", "The zone's boundary is listed only where a wave doubles the cell.", "The dispersion's lines are in the reciprocal axes of the conventional cell, and run from Γ up to the wave that doubles the primitive cell. A point with * is interpolated, which is least sure for the lowest branches, and can make a real mode imaginary. Without the LO–TO splitting, its longitudinal modes may be too low at ζ = 0, and any interpolated point is less sure.", "A negative frequency is an imaginary one.", "The values leave out spin–orbit coupling.", "The remaining notes are on the crystal's structure and ground state.", "In an intermetallic compound, boride, carbide or silicide of a transition metal, the gap in r²SCAN can be too wide as well as too narrow.", "With spin–orbit coupling a gap in r²SCAN is usually too narrow, so it needn't be nearer the real one than the gap without."], "caution": "Some of these results are doubtful; see the notes after them.", "values": {"has_imaginary_modes": true, "most_imaginary_frequency_cm-1": -36, "most_imaginary_at": "M", "highest_frequency_cm-1": 319, "optical_frequencies_at_gamma_cm-1": [-27, -27, 17, 22, 22, 45, 57, 68, 74, 74, 79, 84, 84, 96, 100, 101, 101, 102, 111, 112, 112, 114, 118, 135, 138, 138, 144, 145, 153, 154, 154, 159, 179, 238, 238, 242, 242, 274, 280, 280, 292, 292, 292, 300, 304], "frequencies_at_zone_boundary_cm-1": {"M": [-36, -36, 47, 47, 57, 57, 59, 59, 60, 60, 67, 67, 74, 74, 88, 88, 96, 96, 105, 105, 110, 110, 117, 117, 126, 126, 130, 130, 142, 142, 154, 154, 160, 160, 160, 160, 242, 242, 261, 261, 262, 262, 282, 282, 283, 283, 319, 319], "X": [-34, -34, 32, 32, 48, 48, 58, 58, 64, 64, 72, 72, 80, 80, 84, 84, 92, 92, 103, 103, 110, 110, 118, 118, 123, 123, 133, 133, 134, 134, 152, 152, 154, 154, 174, 174, 240, 240, 251, 251, 271, 271, 284, 284, 292, 292, 306, 306], "R": [-15, -15, 25, 25, 42, 42, 59, 59, 72, 72, 79, 79, 83, 83, 89, 89, 95, 95, 111, 111, 116, 116, 116, 116, 123, 123, 136, 136, 141, 141, 144, 144, 154, 154, 174, 174, 243, 243, 248, 248, 273, 273, 288, 288, 288, 288, 303, 303], "A": [5, 5, 6, 6, 36, 36, 60, 60, 65, 65, 68, 68, 88, 88, 92, 92, 94, 94, 106, 106, 106, 106, 109, 109, 131, 131, 132, 132, 139, 139, 156, 156, 166, 166, 171, 171, 249, 249, 256, 256, 257, 257, 282, 282, 288, 288, 312, 312], "Z": [12, 12, 20, 20, 58, 58, 60, 60, 68, 68, 72, 72, 80, 80, 86, 86, 96, 96, 98, 98, 100, 100, 111, 111, 127, 127, 141, 141, 152, 152, 156, 156, 156, 156, 158, 158, 236, 236, 243, 243, 285, 285, 288, 288, 289, 289, 300, 300]}, "dispersion_cm-1": {"(ζ, 0, 0)": {"ζ = 0": [-27, -27, 0, 0, 0, 17, 22, 22, 45, 57, 68, 74, 74, 79, 84, 84, 96, 100, 101, 101, 102, 111, 112, 112, 114, 117, 135, 138, 138, 144, 145, 153, 155, 155, 159, 179, 238, 238, 242, 242, 274, 280, 280, 292, 292, 292, 300, 304], "ζ = 1/4*": [-33, -31, 25, 31, 33, 37, 39, 53, 59, 62, 66, 70, 75, 75, 86, 87, 89, 99, 100, 103, 106, 107, 109, 117, 117, 128, 130, 136, 138, 148, 149, 150, 153, 154, 162, 180, 240, 241, 243, 244, 275, 278, 279, 290, 290, 292, 303, 306], "ζ = 5/12*": [-35, -34, 29, 34, 46, 47, 54, 61, 62, 64, 71, 76, 77, 77, 80, 91, 91, 94, 99, 103, 109, 110, 116, 118, 118, 128, 132, 134, 135, 137, 151, 153, 154, 154, 170, 177, 239, 240, 249, 250, 271, 273, 282, 286, 291, 293, 306, 306], "ζ = 1/2": [-34, -34, 32, 32, 48, 48, 58, 58, 64, 64, 72, 72, 80, 80, 84, 84, 92, 92, 103, 103, 110, 110, 118, 118, 123, 123, 133, 133, 134, 134, 152, 152, 154, 154, 174, 174, 240, 240, 251, 251, 271, 271, 284, 284, 292, 292, 306, 306]}, "(ζ, ζ, 0)": {"ζ = 0": [-27, -27, 0, 0, 0, 17, 22, 22, 45, 57, 68, 74, 74, 79, 84, 84, 96, 100, 101, 101, 102, 111, 112, 112, 114, 117, 135, 138, 138, 144, 145, 153, 155, 155, 159, 179, 238, 238, 242, 242, 274, 280, 280, 292, 292, 292, 300, 304], "ζ = 1/4*": [-35, -34, 32, 36, 36, 47, 50, 60, 65, 68, 68, 69, 71, 75, 84, 89, 95, 96, 102, 103, 103, 108, 114, 117, 124, 125, 130, 131, 131, 149, 151, 153, 153, 159, 162, 177, 240, 242, 245, 250, 271, 279, 281, 283, 288, 288, 309, 311], "ζ = 1/2": [-36, -36, 47, 47, 57, 57, 59, 59, 60, 60, 67, 67, 74, 74, 88, 88, 96, 96, 105, 105, 110, 110, 117, 117, 126, 126, 130, 130, 142, 142, 154, 154, 160, 160, 160, 160, 242, 242, 261, 261, 262, 262, 282, 282, 283, 283, 319, 319]}, "(0, 0, ζ)": {"ζ = 0": [-27, -27, 0, 0, 0, 17, 22, 22, 45, 57, 68, 74, 74, 79, 84, 84, 96, 100, 101, 101, 102, 111, 112, 112, 114, 117, 135, 138, 138, 144, 145, 153, 155, 155, 159, 179, 238, 238, 242, 242, 274, 280, 280, 292, 292, 292, 300, 304], "ζ = 1/4*": [-20, -20, 24, 24, 36, 36, 47, 50, 54, 66, 76, 76, 76, 81, 81, 97, 97, 97, 99, 100, 101, 105, 105, 107, 111, 120, 138, 146, 146, 148, 148, 154, 155, 155, 158, 172, 237, 237, 243, 243, 278, 282, 282, 291, 291, 293, 298, 303], "ζ = 1/2": [12, 12, 20, 20, 58, 58, 60, 60, 68, 68, 72, 72, 80, 80, 86, 86, 96, 96, 98, 98, 100, 100, 111, 111, 127, 127, 141, 141, 152, 152, 156, 156, 156, 156, 158, 158, 236, 236, 243, 243, 285, 285, 288, 288, 289, 289, 300, 300]}}, "density_of_states": {"bin_width_cm-1": 20, "percent_of_modes": [0, 5, 6, 11, 12, 12, 9, 10, 5, 0, 0, 1, 8, 4, 9, 4], "percent_imaginary": 4.1}, "mean_frequency_cm-1": null, "zero_point_energy_meV_per_atom": null, "vibrational_entropy_J_per_K_mol_atoms": null, "isochoric_heat_capacity_J_per_K_mol_atoms": null}, "structure": {"cell": {"a": 6.519, "c": 6.61}, "sites": [["Ir", "4f", 0.1603, 0.1603, 0], ["Ga", "4c", 0, 0.5, 0], ["Ga", "8j", 0.3623, 0.3623, 0.2414]], "relaxed_in": "r²SCAN", "starting_structure": "a calculated one from the Materials Project"}, "ground_state": {"method": "r²SCAN", "program": "our DFT code", "energy_above_hull_meV_per_atom": 31, "magnetic_order": "none"}, "notes_on_the_results": {"notes": ["With so small a gap the electrons are smeared by 0.15 eV, as a metal's are, which can put some of them across it.", "The band gap in r²SCAN is too small for Born charges, so the LO–TO splitting is left out near Γ, and the top of each band of modes may be too low. So may the highest frequency, and any gap between the bands may be too wide or not be real.", "There are imaginary modes at 4 of the 6 wavevectors that were calculated. The lowest calculated mode is 36i cm⁻¹ at M. It has 100% of its kinetic energy on Ga. Ga moves furthest. So the crystal would distort at 0 K, unless zero-point motion prevents it. Heat can make such a structure stable, which harmonic phonons can't show.", "The sums over the modes don't count as values, since they need every mode to be real. With every imaginary mode, which is 4.1% of all, taken as a real one of the same size, the sums over the zone give a mean frequency of 142 cm⁻¹, a zero-point energy of 26.3 meV per atom, and at 298 K an entropy of 40.5 and a heat capacity of 23.7 J/(K·mol of atoms). The lowest gap in the spectrum runs from 180 to 236 cm⁻¹.", "The remaining notes are on the crystal's structure and ground state.", "Another structure of this formula, one built by analogy with a form of IrIn₃, in space group Pnma, lies 23 meV per atom below the crystal."]}, "run_times": {"this_property": ["Our DFT code, r²SCAN single point (16 atoms, 128 k-points): 24 s on 4 vCPUs (AMD EPYC).", "Our DFT code, r²SCAN single point, 73 runs: from 13 s (16 atoms, 384 k-points) to 3.8 min (32 atoms, 192 k-points) on 16 vCPUs (AMD EPYC), summing to 2.0 h.", "phonopy, phonon spectrum and thermal properties from given force constants (16 atoms): 2 s on 4 vCPUs (Intel Xeon).", "phonopy, phonon density of states from given force constants (16 atoms): 2 s on 4 vCPUs (Intel Xeon).", "phonopy, phonon dispersion from given force constants (16 atoms): 1 s on 4 vCPUs (Intel Xeon).", "Together these used 32 vCPU-hours."]}}